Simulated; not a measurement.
{"material": "amorphous Zn₇₅In₁₆Al₉ oxide", "family": "amorphous oxide semiconductors", "design": {"base": "Zn", "second": "Al", "second_percent": 9, "third": "In", "third_percent": 16, "fourth": null, "fourth_percent": 0}, "nominal_atomic_percent": {"Al": 4.24, "In": 7.53, "O": 52.94, "Zn": 35.29}, "method": "One cell of this glass, which learned potentials quenched from the melt and DFT then relaxed. One cell's values scatter about the glass's. Springs kept the hot anions from pairing. So fast a quench leaves more disorder than a real glass has, and the composition may really crystallise or unmix. VASP then calculated the cells in r²SCAN+rVV10 at one k-point, without spin. A cell counts as relaxed if no force is over 0.15 eV/Å. A learned potential proposes how the ions follow a strain or a field, and directions in which it slides are pinned. That can leave one cell's modulus a fifth too high. The moduli are Voigt's averages, an upper bound. Neighbours are counted within 1.32 times the cation's usual distance to its three nearest anions, and their means are over the cations. The mean bond length averages each kind of bond's median. The formation energy is from the elements' crystals and molecules, whose runs had their own cutoff and k-meshes, with no correction. The electrons' responses are plain r²SCAN's. ε∞ is from our DFT code, by perturbation theory on a 3×3×3 mesh, with the cells as VASP had relaxed them. The ions' part of κ is VASP's, with Born charges from a finite field at one k-point. The spectrum is VASP's, of independent electrons on a 3×3×3 mesh, with the empty bands raised by HSE06's shift. Tauc's line is fitted where α is 30,000 to 200,000 per cm, and no gap is given where it ends well below the cells' lowest transitions. The index is at 633 nm, from our DFT code's ε∞, with that spectrum's dispersion.", "check_against_measurements": {"summary": "Against measurements on dense films and bulk glasses of oxides and oxynitrides, this method's mean error, and its root-mean-square error in a change, were: density 1% low and 5% (45 cases); Young's modulus 18% low and 21% (29 cases); index 1% high and 3% (34 cases); dielectric constant κ 3% low and 37% (76 cases); Tauc gap 13% low and 23% (31 cases, and 1 with no value). Over amorphous materials of all sorts, they were 1% high and 2% for 50 bond lengths, and 1% high and 13% for 53 coordination numbers. No formation energy or thermal conductivity was compared. Those cases had ε∞ from VASP's finite field at one k-point, so the index and κ with our DFT code's ε∞ haven't been compared with measurements.", "properties": {"density": {"bar": "met", "least_change_taken_as_resolved": "12%"}, "Young's modulus": {"bar": "missed, with an error in a change of 21% (23% among films), against a bar of 11% and 64% for predicting no change", "least_change_taken_as_resolved": "26%"}, "refractive index": {"bar": "missed, with an error in a change of 4.1% among films, against a bar of 3.5% and 19% for predicting no change", "least_change_taken_as_resolved": "7%"}, "dielectric constant κ": {"bar": "missed, with an error in a change of 37% (45% among films), against a bar of 15% and 90% for predicting no change", "least_change_taken_as_resolved": "57%"}, "mean bond length": {"bar": "missed, with an error in a change of 2.7% among films, against a bar of 2% and 22% for predicting no change", "least_change_taken_as_resolved": "4%"}, "mean coordination number": {"bar": "missed, with an error in a change of 13% (15% among films), against a bar of 10% and 69% for predicting no change", "least_change_taken_as_resolved": "17%"}}}, "atoms_in_the_cell": {"Al": 4, "In": 8, "O": 54, "Zn": 36}, "density_g_per_cm3": 5.698, "youngs_modulus_gpa": 89.46, "mean_coordination": 4.375, "mean_bond_length_angstrom": 2.0, "formation_energy_ev_per_atom": -1.751, "static_dielectric_constant": 15.059, "refractive_index": 2.111, "bulk_modulus_gpa": 104.966, "shear_modulus_gpa": 32.939, "electronic_dielectric_constant": 4.197, "hse06_gap_between_levels_at_gamma_ev": 2.327, "failures": [], "structure_from_the_learned_potential": {"cubic_cell_side_angstrom": 10.775, "positions_angstrom": {"Al": [[10.385, 4.207, 1.562], [7.509, 4.124, 2.386], [3.739, 6.512, 8.767], [5.439, 6.26, 3.261]], "In": [[6.416, 7.491, 6.341], [6.982, 10.377, 6.518], [9.078, 9.732, 4.196], [9.384, 8.293, 10.046], [1.748, 0.814, 8.1], [6.241, 3.138, 10.305], [0.615, 5.047, 9.4], [5.08, 2.007, 7.113]], "O": [[3.075, 0.012, 9.508], [10.421, 5.236, 4.639], [9.116, 3.476, 2.585], [4.995, 6.275, 7.508], [10.714, 4.219, 7.565], [0.275, 9.901, 3.555], [10.489, 8.566, 1.027], [7.109, 4.531, 0.764], [5.794, 1.028, 5.348], [0.308, 9.174, 8.867], [1.808, 6.996, 3.152], [10.127, 3.807, 10.623], [7.079, 5.549, 3.346], [7.949, 5.983, 6.433], [8.618, 10.217, 9.871], [4.636, 6.284, 10.259], [10.676, 1.006, 0.919], [1.073, 3.759, 2.486], [4.3, 3.125, 0.659], [1.783, 2.551, 9.546], [6.449, 2.839, 3.05], [4.178, 5.144, 2.638], [3.333, 2.215, 3.765], [8.019, 10.376, 2.48], [2.996, 2.137, 6.999], [5.239, 10.714, 2.394], [6.311, 0.715, 8.17], [7.13, 1.433, 0.3], [5.256, 7.746, 2.295], [5.579, 3.824, 6.058], [1.842, 5.681, 0.205], [3.192, 9.767, 4.157], [1.97, 10.121, 6.572], [8.04, 8.628, 7.551], [7.613, 4.207, 8.848], [0.607, 1.893, 4.992], [2.51, 8.8, 1.061], [8.633, 3.038, 5.688], [10.466, 1.215, 8.204], [10.047, 5.899, 1.482], [5.378, 9.396, 10.452], [5.011, 6.78, 4.873], [9.727, 6.438, 9.126], [5.16, 9.164, 7.006], [4.9, 3.37, 8.727], [7.788, 7.33, 0.354], [0.318, 7.281, 6.319], [7.02, 9.034, 4.839], [9.223, 7.662, 3.818], [2.54, 0.64, 1.491], [9.06, 10.769, 6.071], [2.464, 5.395, 8.226], [2.957, 8.09, 8.599], [2.476, 4.756, 5.287]], "Zn": [[0.842, 5.302, 6.269], [1.744, 2.018, 2.449], [10.159, 3.36, 4.254], [2.223, 5.116, 3.353], [4.422, 9.517, 8.768], [3.638, 5.078, 0.627], [1.38, 8.396, 7.407], [3.043, 1.749, 10.764], [6.336, 9.224, 3.03], [10.64, 2.029, 10.05], [3.704, 9.341, 5.89], [3.236, 8.287, 2.85], [6.741, 10.669, 9.893], [4.224, 5.297, 5.85], [8.59, 5.912, 4.579], [8.941, 7.404, 1.938], [9.345, 7.164, 7.264], [5.854, 7.546, 0.299], [6.744, 1.122, 2.164], [0.839, 10.145, 1.652], [6.154, 4.755, 7.771], [6.859, 2.771, 4.983], [2.309, 2.821, 5.315], [8.942, 0.304, 0.862], [9.509, 10.237, 8.061], [8.428, 5.386, 10.344], [0.98, 7.031, 1.291], [8.814, 4.24, 7.296], [0.295, 7.228, 4.296], [9.935, 1.762, 6.399], [4.021, 10.129, 0.969], [1.364, 10.732, 4.81], [4.538, 3.194, 2.612], [1.896, 9.084, 10.048], [4.365, 0.59, 3.978], [2.979, 3.589, 8.429]]}}, "structure_relaxed_by_dft": {"cubic_cell_side_angstrom": 10.734, "positions_angstrom": {"Al": [[10.33, 4.193, 1.552], [7.447, 4.108, 2.369], [3.717, 6.493, 8.717], [5.409, 6.234, 3.246]], "In": [[6.385, 7.478, 6.31], [6.976, 10.361, 6.494], [9.056, 9.685, 4.187], [9.359, 8.268, 9.995], [1.722, 0.828, 8.078], [6.222, 3.124, 10.253], [0.614, 4.999, 9.36], [5.05, 2.001, 7.086]], "O": [[3.088, 0.044, 9.457], [10.385, 5.204, 4.628], [9.055, 3.466, 2.565], [4.973, 6.271, 7.462], [10.677, 4.158, 7.536], [0.28, 9.842, 3.539], [10.454, 8.547, 1.017], [7.041, 4.542, 0.758], [5.77, 1.025, 5.33], [0.329, 9.17, 8.851], [1.821, 6.962, 3.142], [10.031, 3.819, 10.575], [7.035, 5.517, 3.354], [7.9, 5.97, 6.421], [8.607, 10.193, 9.864], [4.626, 6.248, 10.195], [10.653, 1.078, 1.002], [1.052, 3.722, 2.457], [4.298, 3.089, 0.653], [1.749, 2.571, 9.522], [6.396, 2.83, 3.04], [4.157, 5.119, 2.626], [3.259, 2.165, 3.723], [7.998, 10.343, 2.485], [2.97, 2.132, 6.971], [5.22, 10.657, 2.394], [6.365, 0.781, 8.139], [7.132, 1.446, 0.32], [5.254, 7.705, 2.264], [5.545, 3.817, 6.035], [1.844, 5.629, 0.191], [3.19, 9.701, 4.157], [1.975, 10.092, 6.566], [8.036, 8.612, 7.558], [7.583, 4.181, 8.813], [0.593, 1.861, 4.942], [2.521, 8.704, 1.045], [8.592, 3.028, 5.662], [10.406, 1.222, 8.195], [10.044, 5.892, 1.506], [5.379, 9.37, 10.417], [4.963, 6.802, 4.839], [9.725, 6.418, 9.078], [5.173, 9.161, 6.992], [4.874, 3.36, 8.692], [7.779, 7.296, 0.338], [0.319, 7.256, 6.285], [6.998, 9.002, 4.832], [9.175, 7.623, 3.816], [2.518, 0.594, 1.466], [9.044, 10.733, 6.038], [2.431, 5.398, 8.153], [2.958, 8.078, 8.555], [2.458, 4.732, 5.255]], "Zn": [[0.851, 5.276, 6.261], [1.607, 1.925, 2.433], [10.121, 3.332, 4.216], [2.194, 5.072, 3.319], [4.423, 9.486, 8.741], [3.639, 5.044, 0.62], [1.364, 8.365, 7.38], [3.032, 1.747, 10.725], [6.323, 9.173, 3.017], [10.561, 2.033, 10.031], [3.694, 9.285, 5.896], [3.258, 8.234, 2.852], [6.73, 10.651, 9.863], [4.193, 5.291, 5.806], [8.555, 5.867, 4.568], [8.911, 7.38, 1.937], [9.315, 7.133, 7.228], [5.847, 7.505, 0.285], [6.714, 1.117, 2.177], [0.848, 10.082, 1.643], [6.127, 4.753, 7.741], [6.824, 2.778, 4.958], [2.285, 2.803, 5.28], [8.926, 0.321, 0.88], [9.465, 10.207, 8.028], [8.398, 5.362, 10.299], [1.014, 7.02, 1.269], [8.776, 4.222, 7.266], [0.297, 7.179, 4.261], [9.904, 1.769, 6.383], [4.013, 10.078, 0.974], [1.381, 10.664, 4.791], [4.476, 3.154, 2.61], [1.919, 9.066, 10.009], [4.337, 0.58, 3.969], [2.967, 3.592, 8.396]]}}, "run_times": ["r²SCAN response to a field in our DFT code, 4 runs (100 to 102 atoms): 25 to 28 s each on one H100."]}